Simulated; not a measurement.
{"property": "formation energy and charge levels of a defect in a 2D semiconductor or insulator", "host": "monolayer MoSe₂ (2H)", "formula": "MoSe2", "defect": "an adatom of Cd", "symbol": "Cd_ad", "series": ["Adatoms on monolayer MoSe₂, with what is put in changing", "Monolayers with Cd as an adatom, with the host changing"], "method": "Plane-wave PAW DFT in our DFT code, on a free-standing monolayer that repeats only in its plane, with no symmetry and no vibrations. r²SCAN+rVV10 made 89 rough relaxations in a cell of 48 sites at one k-point, from different sites, remade bonds, random moves and net spins, and from the lowest neutral shapes among 120 relaxations in a learned potential. The search had no starts from the learned potential PET-MAD. In 3,051 other cases its starts gave a neutral form over 0.1 eV (4% of a typical gap) below the other first starts' in 1.0%, and such a form of another defect in 2.4%. That test covered only neutral states. r²SCAN+rVV10 relaxed the lowest few at each charge in the main cell of 108 sites at Γ, and HSE06, which has no dispersion here, relaxed the lowest few of those, and each charge's shape at the next. r²SCAN+rVV10 also tried HSE06's lowest. rev-vdW-DF2 relaxed only r²SCAN+rVV10's lowest, or failing that HSE06's. Each of these three functionals has its own lattice, which is held. Forces were brought under 0.025 eV/Å. The charges from −2 to +2 were tried. The screened hybrid is a single point on HSE06's structure. It is r²SCAN with a share of exact exchange that follows the sheet's calculated screening, from 6% at short range to 100% at long range. Spin–orbit coupling is only in the values that name it, which are single points with any moment along the normal. Each listed charge's lowest state in the main cell was tested by our DFT code's search for lower electronic states. A charged cell is corrected to a lone defect by our own form of the dielectric-slab correction (after Komsa and others, Phys. Rev. X 4, 031044), with r²SCAN+rVV10's static polarisabilities and the far atoms' potentials. The large cell has 243 sites.", "lab_check_and_known_error": "This kind missed its lab check for levels, sites and ionisation energies, and passed it for the type of doping. The levels were measured by tunnelling in Mo and W dichalcogenides on substrates, while these sheets are free, and are themselves uncertain by 0.1 to 0.35 eV. With spin–orbit shifts added, HSE06's one-electron levels missed 21 measured depths by 0.30 eV on average (14% of the gap, against a mark of 10%), mostly by being shallower, and ordered 87% of clearly different pairs rightly. Its charge transition levels missed 12 by 0.29 eV (15%), the screened hybrid's by 0.27 (14%), and both ordered only 55% rightly. HSE06 had the measured type of doping in 24 of 26 cases, and the site, shape or spin in 10 of 14, some of them measured on thicker crystals, and two hosts' ionisation energies missed by 3% on average. Before doubtful measurements were set aside those were 25 of 29, 10 of 15 and, for three hosts, 6%. No formation energy was checked against a measurement. In r²SCAN+rVV10, and mostly in Mo and W dichalcogenides, a cell about twice as large moved formation energies and levels by 0.02 eV on average (under 1% of the mean energy or gap), though a shallow carrier's can move by 0.2. In that functional VASP repeated 49 formation energies to 0.02 eV on average (0.7% of their mean size), and 99 levels to under 0.01 eV (0.3% of the gap). In 59 cases from across this kind, a search with three times the starts found an HSE06 state that was over 0.1 eV lower (4% of a typical gap) at 10 of 195 charges, by up to 0.85 eV, though at none in a Mo or W dichalcogenide.", "definitions": "A defect counts as named while its guests stay near their sites and no other atom leaves its own by most of a bond. Other defects of the same atoms, such as swaps, weren't searched in full. Charge transition levels are thermodynamic, between the lowest shapes and spins found at each charge, and include the weakly screened energy of charging a sheet in vacuum. Of the band gaps, only the screened hybrid's and G₀W₀'s have that energy too, so a level just beyond another method's edge (a negative depth) can be inside a free sheet's gap. The screened hybrid's depths can be a few tenths of an eV too large, as its gap is mostly wider than G₀W₀'s and lacks spin–orbit coupling. A substrate or a dielectric would narrow the gap, and make donors and acceptors shallower. A carrier spreads over the cell if its mean weight on the outer half of the atoms is over 60% of that on all. A charge that is only such a carrier isn't counted, and a method that doesn't hold a charge has no value for its levels. A defect that is positive at mid-gap acts as a donor, and one that is negative as an acceptor, while a neutral one may still be a deep trap. There two charges are given where a level lies within 0.1 eV, and a neutral defect's spread carrier counts as given up. The screening length is 2π times the in-plane polarisability. One-electron levels are Kohn–Sham eigenvalues above that method's valence band, aligned by the far atoms with no charge correction. They're among the ten bands on either side of the last filled one, less those that spread over the cell. Without spin or spin–orbit coupling each holds two electrons. HSE06's solid reservoirs have r²SCAN+rVV10's cells, which are scaled to its own minimum unless they hold layers, chains or molecules. In a limit that is rich in one of the host's elements, the monolayer sets the other's, and no further compound is considered. A method in which the monolayer is unstable against its elements has no such limits. Heights count from the bent sheet, and nearest atoms are in Å from the defect's middle, with z along the normal. Moments are Hirshfeld's. A small v is a vacancy.", "notes": ["Cd_ad(+1) ended with another shape in rev-vdW-DF2 than it started with.", "Cd_ad(0) is counted, in r²SCAN+rVV10 and the runs that start from it, with another shape. There: One Cd lies 2.88 Å beyond the sheet's outer plane of atoms, in line with a site of Mo along the normal, with 3 Se at 3.45 (×2) and 3.46 Å.", "In HSE06 the level to the charge +2 lies well inside the valence band, and isn't listed.", "At the charge -1, r²SCAN+rVV10 didn't hold a further electron at the defect.", "At the charge -2, r²SCAN+rVV10 didn't hold a further electron at the defect."], "host_values": {"lattice_constants_Å": {"HSE06": [3.281], "r²SCAN+rVV10": [3.304], "rev-vdW-DF2": [3.304]}, "bonds_in_HSE06_Å": {"Mo–Se": [2.51]}, "band_gap_eV": {"HSE06": 1.98, "screened hybrid": 2.44, "r²SCAN+rVV10": 1.57, "rev-vdW-DF2": 1.49, "r²SCAN+rVV10 with spin–orbit coupling": 1.46, "G₀W₀ from r²SCAN, on HSE06's structure": 2.18}, "valence_band_from_the_vacuum_eV": {"HSE06": -5.72, "screened hybrid": -5.99, "r²SCAN+rVV10": -5.58, "rev-vdW-DF2": -5.53, "r²SCAN+rVV10 with spin–orbit coupling": -5.48}, "static_screening_length_in_r²SCAN+rVV10_Å": 49.5, "carriers_trapped_by_the_perfect_sheet": {"about": "In the same cells and methods, the sheet with no defect was searched for a pair of holes or of electrons that traps itself, from joined atoms and broken bonds, and in HSE06 for a single carrier, from a few distortions. A positive depth means that they are lower trapped than in the band, and a negative one that the state is metastable. No barrier to trapping was calculated, and none of this was checked against a measurement.", "states": [{"carriers": "an electron", "structure_in_HSE06": "No bond is made or broken. The largest moment is 0.53 μB, on Mo.", "transition": "(0/-1)", "below_the_conduction_band_eV": {"HSE06": -0.29, "screened hybrid": -0.07}}]}, "formation_energy_eV_per_formula_unit": {"HSE06": -2.31, "r²SCAN+rVV10": -2.05, "rev-vdW-DF2": -1.85}}, "formation_energy_when_neutral_eV": {"caution": "Some of these results are doubtful; see the notes after them.", "from hcp Cd": {"HSE06": 0.83, "r²SCAN+rVV10": 1.08, "rev-vdW-DF2": 0.66, "r²SCAN+rVV10 in the large cell": 1.08}, "notes_on_the_results": {"caution": ["At the charge 0, r²SCAN+rVV10 has another shape or spin than HSE06, and rev-vdW-DF2 starts from that."]}}, "energy_released_as_the_free_neutral_atom_joins_the_sheet_eV": {"HSE06": 0.04, "r²SCAN+rVV10": 0.25, "rev-vdW-DF2": 0.18, "r²SCAN+rVV10 in the large cell": 0.25}, "charge_with_the_Fermi_level_at_mid_gap": {"HSE06": "0", "screened hybrid": "0", "r²SCAN+rVV10": "0", "rev-vdW-DF2": "0"}, "charges_stable_within_the_gap": {"HSE06": [0], "screened hybrid": [1, 0]}, "charge_transition_levels": [{"transition": "(+1/0)", "caution": "Some of these results are doubtful; see the notes after them.", "from_the_vacuum_eV": {"HSE06": -5.85, "screened hybrid": -5.75, "r²SCAN+rVV10": -5.7, "rev-vdW-DF2": -5.87, "r²SCAN+rVV10 with spin–orbit coupling": -5.69, "r²SCAN+rVV10 in the large cell": -5.68}, "above_the_valence_band_eV": {"HSE06": -0.13, "screened hybrid": 0.23, "r²SCAN+rVV10": -0.12, "rev-vdW-DF2": -0.34, "r²SCAN+rVV10 with spin–orbit coupling": -0.21, "r²SCAN+rVV10 in the large cell": -0.1}, "below_the_conduction_band_eV": {"HSE06": 2.11, "screened hybrid": 2.2, "r²SCAN+rVV10": 1.69, "rev-vdW-DF2": 1.83, "r²SCAN+rVV10 with spin–orbit coupling": 1.67, "r²SCAN+rVV10 in the large cell": 1.67}, "notes_on_the_results": {"caution": ["At the charge 0, r²SCAN+rVV10 has another shape or spin than HSE06, and rev-vdW-DF2 starts from that."]}}], "agreement_of_the_methods": "HSE06, r²SCAN+rVV10 and rev-vdW-DF2 agree on the sign of the formation energy from the elements, and span 0.42 eV, or 39% of the largest. HSE06, screened hybrid, r²SCAN+rVV10 and rev-vdW-DF2 agree on its charge at mid-gap. From the vacuum, the 4 functionals' (+1/0) levels span 0.17 eV, or 9% of HSE06's gap.", "states": [{"charge": 1, "method": "HSE06", "net_spin_μB": 1, "structure": "One Cd lies 2.28 Å beyond the sheet's outer plane of atoms, in a hollow, with 3 Se at 2.98 Å.", "largest_moments_μB": ["Cd 0.58", "Mo 0.10", "Mo 0.10", "Mo 0.10"], "Bader_charges_e": ["Cd +0.57"], "one_electron_levels_in_the_gap_eV": {"HSE06": ["0.57: down, empty, 49% on Cd, 27% on Se, 24% on Mo"], "r²SCAN+rVV10 with spin–orbit coupling": ["0.29: empty"]}, "charge_correction_eV": 0.86, "nearest_atoms": ["Cd 0.00 0.00 3.95", "Se 0.00 -1.90 1.66", "Se -1.65 0.97 1.66", "Se 1.65 0.96 1.66", "Mo -1.64 -0.94 0.03", "Mo 1.65 -0.94 0.03", "Mo 0.00 1.91 0.03", "Se -3.29 -1.89 1.67", "Se 3.30 -1.89 1.67", "Se 0.00 3.82 1.67"], "next_states_found": [{"higher_by_eV": {"HSE06": 0.01}, "net_spin_μB": 1, "structure": "One Cd lies 2.25 Å beyond the sheet's outer plane of atoms, in line with a site of Mo along the normal, with 3 Se at 2.96 Å."}]}, {"charge": 0, "method": "HSE06", "net_spin_μB": 0, "structure": "One Cd lies 3.54 Å beyond the sheet's outer plane of atoms, in line with a site of Mo along the normal, with 3 Se at 4.01 Å. No covalent bond's length joins the Cd to the sheet.", "Bader_charges_e": ["Cd +0.04"], "one_electron_levels_in_the_gap_eV": {"HSE06": [], "r²SCAN+rVV10 with spin–orbit coupling": ["0.05 (×2): filled"]}, "nearest_atoms": ["Cd 0.00 0.00 5.19", "Se 0.00 1.89 1.65", "Se -1.64 -0.95 1.65", "Se 1.65 -0.95 1.65", "Se -3.28 1.89 1.65", "Mo 0.00 0.00 0.01", "Se 3.29 1.89 1.65", "Se 0.00 -3.80 1.65"]}], "lowest_neutral_shapes_of_the_search": [{"method": "r²SCAN+rVV10, roughly, in the small cell", "above_the_lowest_eV": 0.0, "net_spin_μB": 0, "structure": "One Cd lies 2.91 Å beyond the sheet's outer plane of atoms, in line with a site of Mo along the normal, with 3 Se at 3.47 Å."}, {"method": "r²SCAN+rVV10, roughly, in the small cell", "above_the_lowest_eV": 0.01, "net_spin_μB": 0, "structure": "One Cd lies 2.92 Å beyond the sheet's outer plane of atoms, in a hollow, with 3 Se at 3.49 (×2) and 3.50 Å."}], "run_times": ["r²SCAN+rVV10 single point in our DFT code (48 atoms): 16 s on 4 vCPUs (AMD EPYC).", "r²SCAN+rVV10 rough relaxations of the search, up to eight in turn, in our DFT code, 18 runs (49 atoms): 52 to 4,775 s each on 4 vCPUs (AMD EPYC 9755).", "relaxations with a learned potential, and not DFT (49 atoms): 8 s on one shared H100.", "r²SCAN+rVV10 single point in our DFT code, 5 runs (108 to 109 atoms): 37 to 194 s each on 16 vCPUs (AMD EPYC, AMD EPYC 9755).", "r²SCAN+rVV10 relaxation in our DFT code, 11 runs (109 atoms): 112 to 283 s each on 16 vCPUs (AMD EPYC 9755, Intel Xeon 6975P-C).", "HSE06 single point in our DFT code (108 atoms): 18 s on one H200.", "HSE06 relaxation in our DFT code, 10 runs (109 atoms): 14 to 49 s each on one H100.", "HSE06 search for a lower electronic state in our DFT code, 4 runs (109 atoms): 39 to 116 s each on one H100.", "r²SCAN+rVV10 search for a lower electronic state in our DFT code, 6 runs (109 atoms): 461 to 1,645 s each on 16 vCPUs (AMD EPYC 9755).", "screened hybrid single point in our DFT code (108 atoms): 23 s on one H200.", "screened hybrid single point with a search for a lower electronic state in our DFT code, 3 runs (109 atoms): 45 to 102 s each on one H100.", "rev-vdW-DF2 single point in our DFT code (108 atoms): 30 s on 16 vCPUs (AMD EPYC).", "rev-vdW-DF2 relaxation with a search for a lower electronic state in our DFT code, 3 runs (109 atoms): 149 to 382 s each on 16 vCPUs (AMD EPYC 9755).", "r²SCAN+rVV10 spin–orbit single point in our DFT code (108 atoms): 14 s on one H200.", "r²SCAN+rVV10 spin–orbit single point with a search for a lower electronic state in our DFT code, 3 runs (109 atoms): 20 to 45 s each on one H100.", "r²SCAN+rVV10 single point in our DFT code (243 atoms): 17 s on one H200.", "r²SCAN+rVV10 relaxation in our DFT code, 3 runs (244 atoms): 15 to 27 s each on one H100."]}